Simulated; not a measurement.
{"series": "Core levels after a step on bare Mo(110): SiH₃L dissociates at its bond to L", "what_changes": "the ligand L", "about": "These values are gathered from the members' own records, and the series may have further members that aren't given here. A pair of members is compared in the methods that have both. The methods disagree on it if two put it in opposite orders, each by more than any stated margin, and it's otherwise too close to tell if one is within that margin. Signs are counted likewise. A percentage is null where the mean size is within the margin. Agreement between methods doesn't show that they're right.", "quantities": [{"quantity": "Si 2p3/2 binding energy from the Fermi level, in eV", "methods_and_checks": ["Plane-wave PAW DFT in VASP 6.6.1, as the difference of total energies with and without a core hole, corrected on a surface for the hole's periodic images. Each functional takes the same structure, which r²SCAN+rVV10 in our DFT code relaxed, mostly from a learned potential's proposal. Each element's binding energies are tied to one measured line, so the functionals' agreement on their size shows little, and it's their changes between members that test them. The runs have a frozen core, and on our test molecules r²SCAN's 2p shifts of Al, Si, P and S were on average 6 to 7% larger than all-electron PySCF's, by up to 0.6 eV, and some metals' were off by as large a share or more. A small shift whose initial- and final-state parts nearly cancel can be off by a larger one. A member with unlike atoms of an element gives the sort that its note names. Unless the quantity names an element, that atom can be of another element from one member to the next, as the one that binds comes first. Outside metals each face has its own zero, its vacuum level, so a change of binding energy between faces includes that of their potentials, and spectra wouldn't show it as it stands. Members can differ in their site and coverage, and their own records have the known errors."], "members": [{"member": "NiPr₂", "note": "2p3/2 of Si in SiH3, bonded to 3 H, and to 3 Mo of the surface; its sort is unchecked against measurements", "r²SCAN": 99.71, "RPBE": 99.75, "PBEsol": 99.8}, {"member": "SiH₃", "note": "2p3/2 of Si in SiH3, bonded to 3 H, and to 3 Mo of the surface; its sort is unchecked against measurements", "r²SCAN": 99.76, "RPBE": 99.81, "PBEsol": 99.85}], "agreement": {"margin": 0.1, "all methods": {"on_each_member's_sign": {"agree": 2, "disagree": 0}, "on_each_pair's_order": {"agree": 0, "disagree": 0, "too_close_to_tell": 1}}, "RPBE against r²SCAN": {"on_each_member's_sign": {"agree": 2, "disagree": 0}, "on_each_pair's_order": {"agree": 0, "disagree": 0, "too_close_to_tell": 1}, "mean_difference": 0.045, "mean_absolute_difference_as_percent_of_the_mean_size": 0.0, "mean_absolute_difference_in_changes_between_members_as_percent_of_their_mean_size": null}, "PBEsol against r²SCAN": {"on_each_member's_sign": {"agree": 2, "disagree": 0}, "on_each_pair's_order": {"agree": 0, "disagree": 0, "too_close_to_tell": 1}, "mean_difference": 0.09, "mean_absolute_difference_as_percent_of_the_mean_size": 0.1, "mean_absolute_difference_in_changes_between_members_as_percent_of_their_mean_size": null}}}, {"quantity": "shift from the substrate's own line, of a surface atom that the species has changed, in eV", "methods_and_checks": ["Plane-wave PAW DFT in VASP 6.6.1, as the difference of total energies with and without a core hole, corrected on a surface for the hole's periodic images. Each functional takes the same structure, which r²SCAN+rVV10 in our DFT code relaxed, mostly from a learned potential's proposal. Each element's binding energies are tied to one measured line, so the functionals' agreement on their size shows little, and it's their changes between members that test them. The runs have a frozen core, and on our test molecules r²SCAN's 2p shifts of Al, Si, P and S were on average 6 to 7% larger than all-electron PySCF's, by up to 0.6 eV, and some metals' were off by as large a share or more. A small shift whose initial- and final-state parts nearly cancel can be off by a larger one. A member with unlike atoms of an element gives the sort that its note names. Unless the quantity names an element, that atom can be of another element from one member to the next, as the one that binds comes first. Outside metals each face has its own zero, its vacuum level, so a change of binding energy between faces includes that of their potentials, and spectra wouldn't show it as it stands. Members can differ in their site and coverage, and their own records have the known errors."], "members": [{"member": "NiPr₂", "note": "3d5/2 of surface Mo bonded to 10 Mo, and to N of the species; its sort is unchecked against measurements", "r²SCAN": -0.08, "RPBE": -0.11, "PBEsol": -0.1}, {"member": "SiH₃", "note": "3d5/2 of surface Mo bonded to 10 Mo, and to 2 Si of the species; its sort is unchecked against measurements", "r²SCAN": -0.17, "RPBE": -0.19, "PBEsol": -0.2}], "agreement": {"margin": 0.1, "all methods": {"on_each_member's_sign": {"agree": 1, "disagree": 0, "too_close_to_tell": 1}, "on_each_pair's_order": {"agree": 0, "disagree": 0, "too_close_to_tell": 1}}, "RPBE against r²SCAN": {"on_each_member's_sign": {"agree": 1, "disagree": 0, "too_close_to_tell": 1}, "on_each_pair's_order": {"agree": 0, "disagree": 0, "too_close_to_tell": 1}, "mean_difference": -0.025, "mean_absolute_difference_as_percent_of_the_mean_size": 20.0, "mean_absolute_difference_in_changes_between_members_as_percent_of_their_mean_size": null}, "PBEsol against r²SCAN": {"on_each_member's_sign": {"agree": 1, "disagree": 0, "too_close_to_tell": 1}, "on_each_pair's_order": {"agree": 0, "disagree": 0, "too_close_to_tell": 1}, "mean_difference": -0.025, "mean_absolute_difference_as_percent_of_the_mean_size": 20.0, "mean_absolute_difference_in_changes_between_members_as_percent_of_their_mean_size": null}}}]}